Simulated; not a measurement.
{"material": "amorphous Sr₀.₈Nb₀.₂O₁.₃ on GaN", "family": "amorphous insulators on GaN and silicon carbide", "design": {"channel": "GaN", "host": "Sr", "guest": "Nb", "share": 0.2, "nitrogen": 0}, "what": "one periodic stack of amorphous Sr₀.₈Nb₀.₂O₁.₃ and GaN(0001), with two interfaces", "formula": "Ga120Nb10Sr40H18N120O74", "method": "Quenched from the melt with the learned potential PET-MAD, and partly relaxed in r²SCAN with the channel's inner planes held. The barriers use this stack's line-up, HSE06 edges for the channel, and dielectric-dependent PBE0 edges for the vibrating glass. The channel is two mirrored halves, whose backs are capped with hydrogen and face each other across a gap.", "check_against_measurements": {"summary": "Barriers for holes were compared with 18 photoemission values from three groups, mostly of simple oxides on GaN. A change of insulator within one group's values was 0.63 eV off, against 1.03 eV for predicting no change, but among the metal oxides alone it was hardly better than predicting no change. Barriers for electrons failed the same check (1.6 eV off, no better than no change), and oxynitrides, the interface's own dipole and the other properties are unchecked.", "properties": {"barrier for holes": {"bar": "missed, with an error in a change of 0.63 eV, where 0.5 was allowed and predicting no change gives 1.03", "least_change_taken_as_resolved": "0.65 eV"}}, "failed": {"barrier for electrons": "an error in a change of 1.63 eV, against a bar of 0.50 and 1.60 for predicting no change"}}, "known_limit": "Against 12 measured cases on GaN and SiC, ten of this method's conduction edges were within about 0.8 eV, as often high as low. MgO's was about 3 eV too low, and that of an oxide of Al and Ti 1.5 eV too high. So a change in the barrier for electrons between insulators was no better than predicting none.", "caveats": ["By our own rule, a cell is partly crystallised if its cations' strongest Bragg peak is over half a perfect crystal's. Glassy ones have 0.15 to 0.4 of it, and some lie between.", "The hybrid's gaps of these glasses can miss those of real films by about 2 eV either way. Silica's is 9.9 eV against a measured 8.9 (Afanas'ev and Stesmans, 2000), and MgO's barriers on GaN are 2.3 eV for holes and 0.1 for electrons, against a measured 1.2 and 2.8 (Supardan and colleagues, 2019)."], "quench_ps": 13.8, "partly_crystallised": false, "strongest_bragg_peak_of_the_cations": 0.252, "barriers_ev": {"electrons": 1.774, "holes": 0.104}, "r2scan_gap_at_one_k_point_ev": 1.182, "largest_force_left_ev_angstrom": 0.254, "structure_from_learned_potential": {"lattice_angstrom": [[9.567, 5.524, 0.0], [-9.567, 5.524, 0.0], [0.0, 0.0, 52.969]], "sites_fractional": [["Ga", 0.984, 0.4875, 0.5306], ["Ga", 0.1561, 0.8187, 0.5335], ["Ga", 0.0005, 0.0006, 0.533], ["Ga", 0.1672, 0.3426, 0.5305], ["Ga", 0.3456, 0.6717, 0.5329], ["Ga", 0.3249, 0.1603, 0.5219], ["Ga", 0.5153, 0.494, 0.5281], ["Ga", 0.6735, 0.8296, 0.5312], ["Ga", 0.5002, 0.0116, 0.5331], ["Ga", 0.66, 0.3498, 0.5299], ["Ga", 0.8305, 0.6655, 0.5209], ["Ga", 0.8299, 0.1612, 0.5328], ["N", 0.1653, 0.6576, 0.5201], ["N", 0.3232, 0.9899, 0.519], ["N", 0.1615, 0.1688, 0.5182], ["N", 0.346, 0.5038, 0.5191], ["N", 0.5076, 0.8439, 0.5198], ["N", 0.4903, 0.3221, 0.514], ["N", 0.6646, 0.6654, 0.515], ["N", 0.8361, 0.9989, 0.5185], ["N", 0.6675, 0.1783, 0.52], ["N", 0.8293, 0.4994, 0.5152], ["N", 0.0004, 0.8339, 0.5182], ["N", 0.9943, 0.3277, 0.5179], ["Ga", 0.1668, 0.6648, 0.4824], ["Ga", 0.3329, 0.9959, 0.4808], ["Ga", 0.1633, 0.1673, 0.4804], ["Ga", 0.3349, 0.5011, 0.4816], ["Ga", 0.5012, 0.8348, 0.4823], ["Ga", 0.5006, 0.3334, 0.4783], ["Ga", 0.6645, 0.6674, 0.4788], ["Ga", 0.8336, 0.0003, 0.4817], ["Ga", 0.6673, 0.1681, 0.4822], ["Ga", 0.8334, 0.4977, 0.479], ["Ga", 0.0033, 0.8366, 0.4805], ["Ga", 0.9982, 0.3318, 0.4813], ["N", 0.0, 0.5, 0.4686], ["N", 0.1667, 0.8333, 0.4686], ["N", 0.0, 0.0, 0.4686], ["N", 0.1667, 0.3333, 0.4686], ["N", 0.3333, 0.6667, 0.4686], ["N", 0.3333, 0.1667, 0.4686], ["N", 0.5, 0.5, 0.4686], ["N", 0.6667, 0.8333, 0.4686], ["N", 0.5, 0.0, 0.4686], ["N", 0.6667, 0.3333, 0.4686], ["N", 0.8333, 0.6667, 0.4686], ["N", 0.8333, 0.1667, 0.4686], ["Ga", 0.0, 0.5, 0.4316], ["Ga", 0.1667, 0.8333, 0.4316], ["Ga", 0.0, 0.0, 0.4316], ["Ga", 0.1667, 0.3333, 0.4316], ["Ga", 0.3333, 0.6667, 0.4316], ["Ga", 0.3333, 0.1667, 0.4316], ["Ga", 0.5, 0.5, 0.4316], ["Ga", 0.6667, 0.8333, 0.4316], ["Ga", 0.5, 0.0, 0.4316], ["Ga", 0.6667, 0.3333, 0.4316], ["Ga", 0.8333, 0.6667, 0.4316], ["Ga", 0.8333, 0.1667, 0.4316], ["N", 0.1667, 0.6667, 0.4196], ["N", 0.3333, 1.0, 0.4196], ["N", 0.1667, 0.1667, 0.4196], ["N", 0.3333, 0.5, 0.4196], ["N", 0.5, 0.8333, 0.4196], ["N", 0.5, 0.3333, 0.4196], ["N", 0.6667, 0.6667, 0.4196], ["N", 0.8333, 1.0, 0.4196], ["N", 0.6667, 0.1667, 0.4196], ["N", 0.8333, 0.5, 0.4196], ["N", 0.0, 0.8333, 0.4196], ["N", 1.0, 0.3333, 0.4196], ["Ga", 0.1667, 0.6667, 0.3826], ["Ga", 0.3333, 1.0, 0.3826], ["Ga", 0.1667, 0.1667, 0.3826], ["Ga", 0.3333, 0.5, 0.3826], ["Ga", 0.5, 0.8333, 0.3826], ["Ga", 0.5, 0.3333, 0.3826], ["Ga", 0.6667, 0.6667, 0.3826], ["Ga", 0.8333, 1.0, 0.3826], ["Ga", 0.6667, 0.1667, 0.3826], ["Ga", 0.8333, 0.5, 0.3826], ["Ga", 0.0, 0.8333, 0.3826], ["Ga", 1.0, 0.3333, 0.3826], ["N", 0.0, 0.5, 0.3705], ["N", 0.1667, 0.8333, 0.3705], ["N", 0.0, 0.0, 0.3705], ["N", 0.1667, 0.3333, 0.3705], ["N", 0.3333, 0.6667, 0.3705], ["N", 0.3333, 0.1667, 0.3705], ["N", 0.5, 0.5, 0.3705], ["N", 0.6667, 0.8333, 0.3705], ["N", 0.5, 0.0, 0.3705], ["N", 0.6667, 0.3333, 0.3705], ["N", 0.8333, 0.6667, 0.3705], ["N", 0.8333, 0.1667, 0.3705], ["Ga", 0.0, 0.5, 0.3336], ["Ga", 0.1667, 0.8333, 0.3336], ["Ga", 0.0, 0.0, 0.3336], ["Ga", 0.1667, 0.3333, 0.3336], ["Ga", 0.3333, 0.6667, 0.3336], ["Ga", 0.3333, 0.1667, 0.3336], ["Ga", 0.5, 0.5, 0.3336], ["Ga", 0.6667, 0.8333, 0.3336], ["Ga", 0.5, 0.0, 0.3336], ["Ga", 0.6667, 0.3333, 0.3336], ["Ga", 0.8333, 0.6667, 0.3336], ["Ga", 0.8333, 0.1667, 0.3336], ["N", 0.1667, 0.6667, 0.3215], ["N", 0.3333, 1.0, 0.3215], ["N", 0.1667, 0.1667, 0.3215], ["N", 0.3333, 0.5, 0.3215], ["N", 0.5, 0.8333, 0.3215], ["N", 0.5, 0.3333, 0.3215], ["N", 0.6667, 0.6667, 0.3215], ["N", 0.8333, 1.0, 0.3215], ["N", 0.6667, 0.1667, 0.3215], ["N", 0.8333, 0.5, 0.3215], ["N", 0.0, 0.8333, 0.3215], ["N", 1.0, 0.3333, 0.3215], ["H", 0.3333, 1.0, 0.3022], ["H", 0.1667, 0.1667, 0.3022], ["H", 0.3333, 0.5, 0.3022], ["H", 0.5, 0.8333, 0.3022], ["H", 0.6667, 0.6667, 0.3022], ["H", 0.6667, 0.1667, 0.3022], ["H", 0.8333, 0.5, 0.3022], ["H", 0.0, 0.8333, 0.3022], ["H", 1.0, 0.3333, 0.3022], ["Ga", 0.9982, 0.4996, 0.0089], ["Ga", 0.1556, 0.8242, 0.998], ["Ga", 0.0038, 0.9977, 0.9986], ["Ga", 0.1653, 0.3406, 0.9968], ["Ga", 0.3409, 0.6708, 0.9968], ["Ga", 0.3334, 0.1665, 0.0054], ["Ga", 0.4964, 0.5001, 0.9979], ["Ga", 0.6688, 0.8356, 0.0083], ["Ga", 0.5046, 0.0073, 0.9986], ["Ga", 0.6764, 0.3332, 0.9994], ["Ga", 0.8324, 0.675, 0.999], ["Ga", 0.8281, 0.1604, 0.9991], ["N", 0.1716, 0.6664, 0.0118], ["N", 0.3279, 0.9942, 0.0107], ["N", 0.1673, 0.1724, 0.0109], ["N", 0.3319, 0.5018, 0.0112], ["N", 0.5015, 0.8393, 0.0121], ["N", 0.5048, 0.3339, 0.0109], ["N", 0.6618, 0.6637, 0.0129], ["N", 0.8401, 0.0006, 0.0129], ["N", 0.668, 0.1669, 0.0132], ["N", 0.8335, 0.5081, 0.0128], ["N", 0.9995, 0.8335, 0.0128], ["N", 0.9948, 0.3285, 0.0122], ["Ga", 0.1705, 0.6696, 0.0493], ["Ga", 0.3326, 0.9977, 0.0488], ["Ga", 0.1652, 0.1676, 0.0488], ["Ga", 0.333, 0.5004, 0.0479], ["Ga", 0.4977, 0.8339, 0.0495], ["Ga", 0.5022, 0.3352, 0.0489], ["Ga", 0.6661, 0.6639, 0.0498], ["Ga", 0.8366, 0.0022, 0.0499], ["Ga", 0.667, 0.1666, 0.0491], ["Ga", 0.831, 0.5012, 0.0499], ["Ga", 1.0, 0.8333, 0.0489], ["Ga", 0.9997, 0.33, 0.0495], ["N", 0.0, 0.5, 0.0611], ["N", 0.1667, 0.8333, 0.0611], ["N", 0.0, 0.0, 0.0611], ["N", 0.1667, 0.3333, 0.0611], ["N", 0.3333, 0.6667, 0.0611], ["N", 0.3333, 0.1667, 0.0611], ["N", 0.5, 0.5, 0.0611], ["N", 0.6667, 0.8333, 0.0611], ["N", 0.5, 0.0, 0.0611], ["N", 0.6667, 0.3333, 0.0611], ["N", 0.8333, 0.6667, 0.0611], ["N", 0.8333, 0.1667, 0.0611], ["Ga", 0.0, 0.5, 0.0981], ["Ga", 0.1667, 0.8333, 0.0981], ["Ga", 0.0, 0.0, 0.0981], ["Ga", 0.1667, 0.3333, 0.0981], ["Ga", 0.3333, 0.6667, 0.0981], ["Ga", 0.3333, 0.1667, 0.0981], ["Ga", 0.5, 0.5, 0.0981], ["Ga", 0.6667, 0.8333, 0.0981], ["Ga", 0.5, 0.0, 0.0981], ["Ga", 0.6667, 0.3333, 0.0981], ["Ga", 0.8333, 0.6667, 0.0981], ["Ga", 0.8333, 0.1667, 0.0981], ["N", 0.1667, 0.6667, 0.1102], ["N", 0.3333, 1.0, 0.1102], ["N", 0.1667, 0.1667, 0.1102], ["N", 0.3333, 0.5, 0.1102], ["N", 0.5, 0.8333, 0.1102], ["N", 0.5, 0.3333, 0.1102], ["N", 0.6667, 0.6667, 0.1102], ["N", 0.8333, 1.0, 0.1102], ["N", 0.6667, 0.1667, 0.1102], ["N", 0.8333, 0.5, 0.1102], ["N", 0.0, 0.8333, 0.1102], ["N", 1.0, 0.3333, 0.1102], ["Ga", 0.1667, 0.6667, 0.1471], ["Ga", 0.3333, 1.0, 0.1471], ["Ga", 0.1667, 0.1667, 0.1471], ["Ga", 0.3333, 0.5, 0.1471], ["Ga", 0.5, 0.8333, 0.1471], ["Ga", 0.5, 0.3333, 0.1471], ["Ga", 0.6667, 0.6667, 0.1471], ["Ga", 0.8333, 1.0, 0.1471], ["Ga", 0.6667, 0.1667, 0.1471], ["Ga", 0.8333, 0.5, 0.1471], ["Ga", 0.0, 0.8333, 0.1471], ["Ga", 1.0, 0.3333, 0.1471], ["N", 0.0, 0.5, 0.1592], ["N", 0.1667, 0.8333, 0.1592], ["N", 0.0, 0.0, 0.1592], ["N", 0.1667, 0.3333, 0.1592], ["N", 0.3333, 0.6667, 0.1592], ["N", 0.3333, 0.1667, 0.1592], ["N", 0.5, 0.5, 0.1592], ["N", 0.6667, 0.8333, 0.1592], ["N", 0.5, 0.0, 0.1592], ["N", 0.6667, 0.3333, 0.1592], ["N", 0.8333, 0.6667, 0.1592], ["N", 0.8333, 0.1667, 0.1592], ["Ga", 0.0, 0.5, 0.1961], ["Ga", 0.1667, 0.8333, 0.1961], ["Ga", 0.0, 0.0, 0.1961], ["Ga", 0.1667, 0.3333, 0.1961], ["Ga", 0.3333, 0.6667, 0.1961], ["Ga", 0.3333, 0.1667, 0.1961], ["Ga", 0.5, 0.5, 0.1961], ["Ga", 0.6667, 0.8333, 0.1961], ["Ga", 0.5, 0.0, 0.1961], ["Ga", 0.6667, 0.3333, 0.1961], ["Ga", 0.8333, 0.6667, 0.1961], ["Ga", 0.8333, 0.1667, 0.1961], ["N", 0.1667, 0.6667, 0.2082], ["N", 0.3333, 1.0, 0.2082], ["N", 0.1667, 0.1667, 0.2082], ["N", 0.3333, 0.5, 0.2082], ["N", 0.5, 0.8333, 0.2082], ["N", 0.5, 0.3333, 0.2082], ["N", 0.6667, 0.6667, 0.2082], ["N", 0.8333, 1.0, 0.2082], ["N", 0.6667, 0.1667, 0.2082], ["N", 0.8333, 0.5, 0.2082], ["N", 0.0, 0.8333, 0.2082], ["N", 1.0, 0.3333, 0.2082], ["H", 0.3333, 1.0, 0.2275], ["H", 0.1667, 0.1667, 0.2275], ["H", 0.3333, 0.5, 0.2275], ["H", 0.5, 0.8333, 0.2275], ["H", 0.6667, 0.6667, 0.2275], ["H", 0.6667, 0.1667, 0.2275], ["H", 0.8333, 0.5, 0.2275], ["H", 0.0, 0.8333, 0.2275], ["H", 1.0, 0.3333, 0.2275], ["O", 0.8322, 0.5672, 0.6856], ["O", 0.7389, 0.9771, 0.7363], ["O", 0.1871, 0.9339, 0.6973], ["Nb", 0.9775, 0.8263, 0.9393], ["O", 0.9468, 0.6969, 0.86], ["Sr", 0.5472, 0.2811, 0.7667], ["O", 0.8825, 0.3352, 0.8481], ["O", 0.1248, 0.7945, 0.5677], ["O", 0.5197, 0.0496, 0.9653], ["O", 0.307, 0.4164, 0.826], ["Sr", 0.7926, 0.0777, 0.6488], ["O", 0.6076, 0.3814, 0.8586], ["O", 0.1429, 0.9151, 0.9219], ["Sr", 0.3381, 0.8784, 0.9365], ["O", 0.7442, 0.7613, 0.8053], ["Nb", 0.1967, 0.3125, 0.7395], ["O", 0.6103, 0.9745, 0.8484], ["O", 0.0138, 0.5222, 0.6529], ["O", 0.6947, 0.7856, 0.5636], ["O", 0.2284, 0.6411, 0.8451], ["O", 0.6103, 0.4514, 0.5553], ["O", 0.3225, 0.2689, 0.7552], ["O", 0.3036, 0.2479, 0.6031], ["Sr", 0.9782, 0.3977, 0.8887], ["O", 0.9047, 0.6438, 0.9226], ["O", 0.8123, 0.7014, 0.9657], ["O", 0.3728, 0.6848, 0.5673], ["Sr", 0.6609, 0.4737, 0.9407], ["Sr", 0.3924, 0.8921, 0.8126], ["Sr", 0.8682, 0.0658, 0.7746], ["Sr", 0.042, 0.2602, 0.8389], ["Sr", 0.3916, 0.4737, 0.5839], ["O", 0.0342, 0.9983, 0.5669], ["Sr", 0.881, 0.7076, 0.7736], ["O", 0.4874, 0.7015, 0.8291], ["Nb", 0.4434, 0.0374, 0.6477], ["O", 0.045, 0.209, 0.6389], ["O", 0.5464, 0.6494, 0.9097], ["Sr", 0.0332, 0.1847, 0.5904], ["Sr", 0.1327, 0.7566, 0.8878], ["O", 0.8264, 0.6764, 0.6296], ["Sr", 0.6223, 0.0646, 0.7114], ["O", 0.4969, 0.5029, 0.9642], ["O", 0.6231, 0.9309, 0.7946], ["Sr", 0.2175, 0.9976, 0.7717], ["Sr", 0.3291, 0.5164, 0.9345], ["Sr", 0.6462, 0.8009, 0.9441], ["Nb", 0.2831, 0.5659, 0.8175], ["Sr", 0.1152, 0.5509, 0.7629], ["O", 0.154, 0.7782, 0.7474], ["Sr", 0.5369, 0.1388, 0.8822], ["O", 0.8884, 0.5, 0.7372], ["O", 0.8917, 0.3114, 0.6206], ["O", 0.4867, 0.9379, 0.6707], ["Nb", 0.7099, 0.7315, 0.646], ["O", 0.7417, 0.3487, 0.9674], ["O", 0.1874, 0.4311, 0.6693], ["Nb", 0.6801, 0.875, 0.8247], ["O", 0.8067, 0.1231, 0.5669], ["O", 0.3979, 0.0402, 0.7333], ["O", 0.8696, 0.2967, 0.9283], ["Nb", 0.264, 0.8454, 0.7189], ["O", 0.4238, 0.8163, 0.7214], ["O", 0.0224, 0.9878, 0.9649], ["Nb", 0.6889, 0.1689, 0.9414], ["O", 0.45, 0.1964, 0.6625], ["O", 0.536, 0.5839, 0.6562], ["O", 0.8699, 0.8902, 0.9214], ["Nb", 0.075, 0.3991, 0.6393], ["Sr", 0.4485, 0.7457, 0.8747], ["Sr", 0.0199, 0.5267, 0.9483], ["O", 0.1391, 0.3572, 0.9636], ["O", 0.2776, 0.4983, 0.7293], ["Sr", 0.665, 0.2576, 0.8263], ["O", 0.1087, 0.7727, 0.9652], ["Sr", 0.8781, 0.758, 0.5818], ["O", 0.0455, 0.2958, 0.7575], ["O", 0.3369, 0.6701, 0.7863], ["O", 0.0868, 0.7936, 0.803], ["Sr", 0.9669, 0.8682, 0.8317], ["O", 0.9912, 0.956, 0.761], ["O", 0.7198, 0.4523, 0.7976], ["O", 0.8045, 0.8581, 0.6718], ["O", 0.3746, 0.7078, 0.9635], ["O", 0.2716, 0.9267, 0.632], ["O", 0.7454, 0.6676, 0.7331], ["Sr", 0.583, 0.8956, 0.5847], ["Sr", 0.7966, 0.9977, 0.8833], ["Sr", 0.5733, 0.518, 0.825], ["O", 0.7966, 0.2369, 0.6809], ["Sr", 0.7587, 0.3838, 0.652], ["O", 0.4418, 0.113, 0.7996], ["Sr", 0.3781, 0.655, 0.6854], ["O", 0.0142, 0.206, 0.8868], ["O", 0.9151, 0.4595, 0.5628], ["Sr", 0.7275, 0.2648, 0.5852], ["Sr", 0.9938, 0.1541, 0.9361], ["O", 0.5868, 0.2355, 0.9234], ["O", 0.8763, 0.0319, 0.8247], ["Sr", 0.0615, 0.7544, 0.6632], ["O", 0.7957, 0.1038, 0.9665], ["Nb", 0.7608, 0.5231, 0.718], ["Sr", 0.7346, 0.6183, 0.8823], ["Sr", 0.2771, 0.0297, 0.5868], ["Sr", 0.9701, 0.5617, 0.8269], ["O", 0.1724, 0.59, 0.9136], ["Sr", 0.3522, 0.1792, 0.7058], ["O", 0.6548, 0.0162, 0.9201], ["O", 0.7265, 0.7963, 0.8565], ["Sr", 0.3053, 0.3065, 0.645], ["O", 0.5945, 0.354, 0.7204], ["O", 0.1342, 0.1964, 0.7118], ["O", 0.4924, 0.0479, 0.5669], ["O", 0.6841, 0.847, 0.6237], ["O", 0.2188, 0.4856, 0.616], ["O", 0.591, 0.1076, 0.6248], ["Sr", 0.9157, 0.9367, 0.7172], ["O", 0.3769, 0.9074, 0.8902], ["Sr", 0.011, 0.4324, 0.6983], ["Sr", 0.1383, 0.588, 0.5829], ["Sr", 0.543, 0.7709, 0.7554], ["O", 0.1707, 0.3747, 0.5639], ["O", 0.0951, 0.4565, 0.8057], ["O", 0.1793, 0.686, 0.6962]]}, "structure_after_r2scan": {"lattice_angstrom": [[9.567, 5.524, 0.0], [-9.567, 5.524, 0.0], [0.0, 0.0, 52.969]], "sites_fractional": [["Ga", 0.9855, 0.487, 0.5306], ["Ga", 0.1554, 0.8184, 0.5334], ["Ga", 1.0, 0.9998, 0.5327], ["Ga", 0.1688, 0.3426, 0.5304], ["Ga", 0.3451, 0.6714, 0.533], ["Ga", 0.3255, 0.1602, 0.5221], ["Ga", 0.516, 0.4959, 0.5282], ["Ga", 0.6726, 0.8302, 0.5306], ["Ga", 0.5004, 0.011, 0.5327], ["Ga", 0.6621, 0.3504, 0.5299], ["Ga", 0.8283, 0.6636, 0.5227], ["Ga", 0.8306, 0.1613, 0.5325], ["N", 0.1656, 0.6573, 0.5199], ["N", 0.3235, 0.9901, 0.5188], ["N", 0.1622, 0.1685, 0.518], ["N", 0.3467, 0.5045, 0.5189], ["N", 0.5069, 0.8435, 0.5195], ["N", 0.491, 0.3227, 0.5145], ["N", 0.6651, 0.666, 0.5148], ["N", 0.8361, 0.999, 0.5181], ["N", 0.668, 0.1783, 0.5197], ["N", 0.8312, 0.5002, 0.5154], ["N", 0.9988, 0.8322, 0.5183], ["N", 0.9957, 0.3276, 0.5178], ["Ga", 0.1668, 0.6647, 0.4825], ["Ga", 0.3327, 0.9958, 0.4809], ["Ga", 0.1633, 0.1673, 0.4806], ["Ga", 0.3352, 0.5014, 0.4817], ["Ga", 0.5011, 0.8348, 0.4822], ["Ga", 0.5005, 0.3334, 0.4787], ["Ga", 0.6653, 0.6675, 0.479], ["Ga", 0.8338, 0.0003, 0.4817], ["Ga", 0.6676, 0.1683, 0.4823], ["Ga", 0.8337, 0.4986, 0.4793], ["Ga", 0.0021, 0.8355, 0.4809], ["Ga", 0.9984, 0.3318, 0.4814], ["N", 0.0, 0.5, 0.4686], ["N", 0.1667, 0.8333, 0.4686], ["N", 0.0, 0.0, 0.4686], ["N", 0.1667, 0.3333, 0.4686], ["N", 0.3333, 0.6667, 0.4686], ["N", 0.3333, 0.1667, 0.4686], ["N", 0.5, 0.5, 0.4686], ["N", 0.6667, 0.8333, 0.4686], ["N", 0.5, 0.0, 0.4686], ["N", 0.6667, 0.3333, 0.4686], ["N", 0.8333, 0.6667, 0.4686], ["N", 0.8333, 0.1667, 0.4686], ["Ga", 0.0, 0.5, 0.4316], ["Ga", 0.1667, 0.8333, 0.4316], ["Ga", 0.0, 0.0, 0.4316], ["Ga", 0.1667, 0.3333, 0.4316], ["Ga", 0.3333, 0.6667, 0.4316], ["Ga", 0.3333, 0.1667, 0.4316], ["Ga", 0.5, 0.5, 0.4316], ["Ga", 0.6667, 0.8333, 0.4316], ["Ga", 0.5, 0.0, 0.4316], ["Ga", 0.6667, 0.3333, 0.4316], ["Ga", 0.8333, 0.6667, 0.4316], ["Ga", 0.8333, 0.1667, 0.4316], ["N", 0.1667, 0.6667, 0.4196], ["N", 0.3333, 1.0, 0.4196], ["N", 0.1667, 0.1667, 0.4196], ["N", 0.3333, 0.5, 0.4196], ["N", 0.5, 0.8333, 0.4196], ["N", 0.5, 0.3333, 0.4196], ["N", 0.6667, 0.6667, 0.4196], ["N", 0.8333, 1.0, 0.4196], ["N", 0.6667, 0.1667, 0.4196], ["N", 0.8333, 0.5, 0.4196], ["N", 0.0, 0.8333, 0.4196], ["N", 1.0, 0.3333, 0.4196], ["Ga", 0.1667, 0.6667, 0.3826], ["Ga", 0.3333, 1.0, 0.3826], ["Ga", 0.1667, 0.1667, 0.3826], ["Ga", 0.3333, 0.5, 0.3826], ["Ga", 0.5, 0.8333, 0.3826], ["Ga", 0.5, 0.3333, 0.3826], ["Ga", 0.6667, 0.6667, 0.3826], ["Ga", 0.8333, 1.0, 0.3826], ["Ga", 0.6667, 0.1667, 0.3826], ["Ga", 0.8333, 0.5, 0.3826], ["Ga", 0.0, 0.8333, 0.3826], ["Ga", 1.0, 0.3333, 0.3826], ["N", 0.0, 0.5, 0.3705], ["N", 0.1667, 0.8333, 0.3705], ["N", 0.0, 0.0, 0.3705], ["N", 0.1667, 0.3333, 0.3705], ["N", 0.3333, 0.6667, 0.3705], ["N", 0.3333, 0.1667, 0.3705], ["N", 0.5, 0.5, 0.3705], ["N", 0.6667, 0.8333, 0.3705], ["N", 0.5, 0.0, 0.3705], ["N", 0.6667, 0.3333, 0.3705], ["N", 0.8333, 0.6667, 0.3705], ["N", 0.8333, 0.1667, 0.3705], ["Ga", 0.0, 0.5, 0.3336], ["Ga", 0.1667, 0.8333, 0.3336], ["Ga", 0.0, 0.0, 0.3336], ["Ga", 0.1667, 0.3333, 0.3336], ["Ga", 0.3333, 0.6667, 0.3336], ["Ga", 0.3333, 0.1667, 0.3336], ["Ga", 0.5, 0.5, 0.3336], ["Ga", 0.6667, 0.8333, 0.3336], ["Ga", 0.5, 0.0, 0.3336], ["Ga", 0.6667, 0.3333, 0.3336], ["Ga", 0.8333, 0.6667, 0.3336], ["Ga", 0.8333, 0.1667, 0.3336], ["N", 0.1667, 0.6667, 0.3215], ["N", 0.3333, 1.0, 0.3215], ["N", 0.1667, 0.1667, 0.3215], ["N", 0.3333, 0.5, 0.3215], ["N", 0.5, 0.8333, 0.3215], ["N", 0.5, 0.3333, 0.3215], ["N", 0.6667, 0.6667, 0.3215], ["N", 0.8333, 1.0, 0.3215], ["N", 0.6667, 0.1667, 0.3215], ["N", 0.8333, 0.5, 0.3215], ["N", 0.0, 0.8333, 0.3215], ["N", 1.0, 0.3333, 0.3215], ["H", 0.3333, 1.0, 0.3022], ["H", 0.1667, 0.1667, 0.3022], ["H", 0.3333, 0.5, 0.3022], ["H", 0.5, 0.8333, 0.3022], ["H", 0.6667, 0.6667, 0.3022], ["H", 0.6667, 0.1667, 0.3022], ["H", 0.8333, 0.5, 0.3022], ["H", 0.0, 0.8333, 0.3022], ["H", 1.0, 0.3333, 0.3022], ["Ga", 0.9997, 0.5, 0.008], ["Ga", 0.1589, 0.8249, 0.9978], ["Ga", 0.0069, 0.9984, 0.9981], ["Ga", 0.1661, 0.34, 0.9962], ["Ga", 0.3451, 0.6714, 0.997], ["Ga", 0.3354, 0.167, 0.0046], ["Ga", 0.4977, 0.4967, 0.9979], ["Ga", 0.6695, 0.8357, 0.0078], ["Ga", 0.5066, 0.0083, 0.9983], ["Ga", 0.6787, 0.3333, 0.9987], ["Ga", 0.8341, 0.6754, 0.9986], ["Ga", 0.8302, 0.1614, 0.9985], ["N", 0.1738, 0.6662, 0.0117], ["N", 0.3301, 0.9952, 0.0107], ["N", 0.1695, 0.173, 0.0108], ["N", 0.3336, 0.5007, 0.0111], ["N", 0.5035, 0.8409, 0.0124], ["N", 0.5071, 0.3322, 0.0112], ["N", 0.663, 0.6639, 0.0126], ["N", 0.8418, 0.0009, 0.0124], ["N", 0.6706, 0.1676, 0.0129], ["N", 0.835, 0.5082, 0.0126], ["N", 0.0018, 0.8337, 0.0126], ["N", 0.9963, 0.3292, 0.012], ["Ga", 0.1704, 0.6693, 0.049], ["Ga", 0.3327, 0.9979, 0.0485], ["Ga", 0.1657, 0.1679, 0.0484], ["Ga", 0.333, 0.5001, 0.0477], ["Ga", 0.4981, 0.8343, 0.0493], ["Ga", 0.5024, 0.3346, 0.0487], ["Ga", 0.666, 0.664, 0.0494], ["Ga", 0.8368, 0.0024, 0.0494], ["Ga", 0.6672, 0.1667, 0.0488], ["Ga", 0.8312, 0.5012, 0.0495], ["Ga", 0.0002, 0.8334, 0.0486], ["Ga", 0.9997, 0.3302, 0.0492], ["N", 0.0, 0.5, 0.0611], ["N", 0.1667, 0.8333, 0.0611], ["N", 0.0, 0.0, 0.0611], ["N", 0.1667, 0.3333, 0.0611], ["N", 0.3333, 0.6667, 0.0611], ["N", 0.3333, 0.1667, 0.0611], ["N", 0.5, 0.5, 0.0611], ["N", 0.6667, 0.8333, 0.0611], ["N", 0.5, 0.0, 0.0611], ["N", 0.6667, 0.3333, 0.0611], ["N", 0.8333, 0.6667, 0.0611], ["N", 0.8333, 0.1667, 0.0611], ["Ga", 0.0, 0.5, 0.0981], ["Ga", 0.1667, 0.8333, 0.0981], ["Ga", 0.0, 0.0, 0.0981], ["Ga", 0.1667, 0.3333, 0.0981], ["Ga", 0.3333, 0.6667, 0.0981], ["Ga", 0.3333, 0.1667, 0.0981], ["Ga", 0.5, 0.5, 0.0981], ["Ga", 0.6667, 0.8333, 0.0981], ["Ga", 0.5, 0.0, 0.0981], ["Ga", 0.6667, 0.3333, 0.0981], ["Ga", 0.8333, 0.6667, 0.0981], ["Ga", 0.8333, 0.1667, 0.0981], ["N", 0.1667, 0.6667, 0.1102], ["N", 0.3333, 1.0, 0.1102], ["N", 0.1667, 0.1667, 0.1102], ["N", 0.3333, 0.5, 0.1102], ["N", 0.5, 0.8333, 0.1102], ["N", 0.5, 0.3333, 0.1102], ["N", 0.6667, 0.6667, 0.1102], ["N", 0.8333, 1.0, 0.1102], ["N", 0.6667, 0.1667, 0.1102], ["N", 0.8333, 0.5, 0.1102], ["N", 0.0, 0.8333, 0.1102], ["N", 1.0, 0.3333, 0.1102], ["Ga", 0.1667, 0.6667, 0.1471], ["Ga", 0.3333, 1.0, 0.1471], ["Ga", 0.1667, 0.1667, 0.1471], ["Ga", 0.3333, 0.5, 0.1471], ["Ga", 0.5, 0.8333, 0.1471], ["Ga", 0.5, 0.3333, 0.1471], ["Ga", 0.6667, 0.6667, 0.1471], ["Ga", 0.8333, 1.0, 0.1471], ["Ga", 0.6667, 0.1667, 0.1471], ["Ga", 0.8333, 0.5, 0.1471], ["Ga", 0.0, 0.8333, 0.1471], ["Ga", 1.0, 0.3333, 0.1471], ["N", 0.0, 0.5, 0.1592], ["N", 0.1667, 0.8333, 0.1592], ["N", 0.0, 0.0, 0.1592], ["N", 0.1667, 0.3333, 0.1592], ["N", 0.3333, 0.6667, 0.1592], ["N", 0.3333, 0.1667, 0.1592], ["N", 0.5, 0.5, 0.1592], ["N", 0.6667, 0.8333, 0.1592], ["N", 0.5, 0.0, 0.1592], ["N", 0.6667, 0.3333, 0.1592], ["N", 0.8333, 0.6667, 0.1592], ["N", 0.8333, 0.1667, 0.1592], ["Ga", 0.0, 0.5, 0.1961], ["Ga", 0.1667, 0.8333, 0.1961], ["Ga", 0.0, 0.0, 0.1961], ["Ga", 0.1667, 0.3333, 0.1961], ["Ga", 0.3333, 0.6667, 0.1961], ["Ga", 0.3333, 0.1667, 0.1961], ["Ga", 0.5, 0.5, 0.1961], ["Ga", 0.6667, 0.8333, 0.1961], ["Ga", 0.5, 0.0, 0.1961], ["Ga", 0.6667, 0.3333, 0.1961], ["Ga", 0.8333, 0.6667, 0.1961], ["Ga", 0.8333, 0.1667, 0.1961], ["N", 0.1667, 0.6667, 0.2082], ["N", 0.3333, 1.0, 0.2082], ["N", 0.1667, 0.1667, 0.2082], ["N", 0.3333, 0.5, 0.2082], ["N", 0.5, 0.8333, 0.2082], ["N", 0.5, 0.3333, 0.2082], ["N", 0.6667, 0.6667, 0.2082], ["N", 0.8333, 1.0, 0.2082], ["N", 0.6667, 0.1667, 0.2082], ["N", 0.8333, 0.5, 0.2082], ["N", 0.0, 0.8333, 0.2082], ["N", 1.0, 0.3333, 0.2082], ["H", 0.3333, 1.0, 0.2275], ["H", 0.1667, 0.1667, 0.2275], ["H", 0.3333, 0.5, 0.2275], ["H", 0.5, 0.8333, 0.2275], ["H", 0.6667, 0.6667, 0.2275], ["H", 0.6667, 0.1667, 0.2275], ["H", 0.8333, 0.5, 0.2275], ["H", 0.0, 0.8333, 0.2275], ["H", 1.0, 0.3333, 0.2275], ["O", 0.8284, 0.5549, 0.6866], ["O", 0.7357, 0.9516, 0.7353], ["O", 0.1879, 0.9125, 0.6977], ["Nb", 0.9961, 0.8316, 0.9396], ["O", 0.9461, 0.6898, 0.8606], ["Sr", 0.5404, 0.2541, 0.767], ["O", 0.8609, 0.2903, 0.8517], ["O", 0.1248, 0.7945, 0.5673], ["O", 0.5194, 0.0482, 0.9651], ["O", 0.2913, 0.3853, 0.8271], ["Sr", 0.7957, 0.0615, 0.649], ["O", 0.5577, 0.3229, 0.8581], ["O", 0.1592, 0.9265, 0.9208], ["Sr", 0.3485, 0.8684, 0.9358], ["O", 0.7391, 0.7203, 0.8132], ["Nb", 0.1987, 0.2967, 0.7399], ["O", 0.5941, 0.9615, 0.841], ["O", 0.0108, 0.5018, 0.6543], ["O", 0.6925, 0.7864, 0.5628], ["O", 0.2196, 0.6066, 0.8506], ["O", 0.6213, 0.4628, 0.5545], ["O", 0.3169, 0.2415, 0.755], ["O", 0.3095, 0.2468, 0.6023], ["Sr", 0.0162, 0.4072, 0.8866], ["O", 0.9231, 0.6516, 0.9228], ["O", 0.8181, 0.7037, 0.9655], ["O", 0.3716, 0.6857, 0.5672], ["Sr", 0.6687, 0.4794, 0.9393], ["Sr", 0.3973, 0.8669, 0.8103], ["Sr", 0.8642, 0.0484, 0.7732], ["Sr", 0.034, 0.2332, 0.8379], ["Sr", 0.3931, 0.4762, 0.5855], ["O", 0.0332, 0.9993, 0.5665], ["Sr", 0.8518, 0.6725, 0.7767], ["O", 0.4811, 0.6756, 0.8315], ["Nb", 0.4434, 0.0186, 0.6468], ["O", 0.0467, 0.1943, 0.6382], ["O", 0.5574, 0.6434, 0.9122], ["Sr", 0.0367, 0.1872, 0.5903], ["Sr", 0.1386, 0.7495, 0.8875], ["O", 0.8374, 0.6658, 0.6306], ["Sr", 0.6251, 0.0462, 0.711], ["O", 0.4946, 0.4802, 0.9645], ["O", 0.62, 0.8847, 0.7923], ["Sr", 0.2042, 0.9631, 0.7713], ["Sr", 0.3382, 0.5125, 0.9357], ["Sr", 0.6592, 0.8108, 0.9443], ["Nb", 0.2752, 0.5414, 0.8211], ["Sr", 0.0989, 0.531, 0.7677], ["O", 0.1695, 0.7559, 0.7475], ["Sr", 0.4338, 0.1464, 0.888], ["O", 0.8852, 0.4813, 0.7382], ["O", 0.8897, 0.2953, 0.6211], ["O", 0.4896, 0.9197, 0.6691], ["Nb", 0.7141, 0.7167, 0.6449], ["O", 0.7477, 0.3503, 0.9668], ["O", 0.1918, 0.4146, 0.6689], ["Nb", 0.6777, 0.8526, 0.8247], ["O", 0.8088, 0.1222, 0.5663], ["O", 0.4015, 0.0197, 0.7323], ["O", 0.8656, 0.2938, 0.9248], ["Nb", 0.2706, 0.8258, 0.7185], ["O", 0.4317, 0.7998, 0.7192], ["O", 0.0358, 0.9938, 0.9647], ["Nb", 0.6893, 0.1701, 0.9405], ["O", 0.4529, 0.1787, 0.6616], ["O", 0.5343, 0.5673, 0.6512], ["O", 0.8799, 0.8836, 0.9222], ["Nb", 0.0736, 0.3839, 0.6399], ["Sr", 0.4575, 0.7471, 0.8754], ["Sr", 0.0197, 0.5186, 0.9474], ["O", 0.1364, 0.356, 0.9632], ["O", 0.2915, 0.4795, 0.7282], ["Sr", 0.6356, 0.2107, 0.8293], ["O", 0.119, 0.7738, 0.9649], ["Sr", 0.8715, 0.7693, 0.5843], ["O", 0.0471, 0.2854, 0.7573], ["O", 0.3263, 0.6343, 0.7889], ["O", 0.0645, 0.7481, 0.802], ["Sr", 0.9753, 0.8567, 0.8305], ["O", 0.9752, 0.9206, 0.7623], ["O", 0.7063, 0.4183, 0.7999], ["O", 0.7913, 0.8396, 0.6717], ["O", 0.3929, 0.7081, 0.9641], ["O", 0.2713, 0.91, 0.6311], ["O", 0.7289, 0.6383, 0.7346], ["Sr", 0.5842, 0.8959, 0.5854], ["Sr", 0.7681, 0.062, 0.8774], ["Sr", 0.5527, 0.4761, 0.8275], ["O", 0.8038, 0.2212, 0.6808], ["Sr", 0.757, 0.3663, 0.6542], ["O", 0.4295, 0.0806, 0.7978], ["Sr", 0.3826, 0.6382, 0.6843], ["O", 0.0219, 0.2012, 0.8867], ["O", 0.9185, 0.4552, 0.5628], ["Sr", 0.7324, 0.2618, 0.5861], ["Sr", 0.992, 0.1467, 0.9337], ["O", 0.5783, 0.232, 0.9244], ["O", 0.8725, 0.0101, 0.8208], ["Sr", 0.0613, 0.7345, 0.6644], ["O", 0.801, 0.1096, 0.9657], ["Nb", 0.7568, 0.5024, 0.719], ["Sr", 0.7697, 0.6905, 0.8874], ["Sr", 0.2794, 0.0253, 0.5873], ["Sr", 0.9392, 0.5264, 0.8292], ["O", 0.1896, 0.5979, 0.9153], ["Sr", 0.3491, 0.1577, 0.7061], ["O", 0.6507, 0.0089, 0.9218], ["O", 0.7256, 0.8357, 0.8613], ["Sr", 0.3095, 0.2945, 0.645], ["O", 0.5947, 0.3299, 0.7196], ["O", 0.13, 0.177, 0.7127], ["O", 0.4946, 0.0479, 0.5662], ["O", 0.7078, 0.8341, 0.6201], ["O", 0.2111, 0.475, 0.6156], ["O", 0.5861, 0.0822, 0.623], ["Sr", 0.9088, 0.9084, 0.718], ["O", 0.3824, 0.9101, 0.8888], ["Sr", 0.0176, 0.4142, 0.6999], ["Sr", 0.1377, 0.5902, 0.5839], ["Sr", 0.5351, 0.7395, 0.7531], ["O", 0.1761, 0.3762, 0.5637], ["O", 0.0831, 0.4378, 0.81], ["O", 0.1845, 0.6669, 0.6954]]}, "definitions": "The barrier for holes is the channel's valence edge less the insulator's, and that for electrons is the insulator's conduction edge less the channel's. By our own rule, the glass's valence edge passes over one filled level for every 20 anions, which in oxides usually puts it 0.2 to 0.7 eV under the highest, and with nitrogen can put it further. Its conduction edge passes over up to as many empty levels that are spread over fewer than ten atoms.", "run_times": ["r²SCAN and HSE06 on the channel's crystal (4 atoms): 11 s on 16 vCPUs (Intel Xeon).", "melt, quench and vibrations of the glass with PET-MAD, 6 runs (92 atoms): 644 to 1,434 s each on 4 vCPUs (AMD EPYC, Intel Xeon).", "r²SCAN relaxation of the glass in the DFT code, 6 runs (92 atoms): 172 to 766 s each on 16 vCPUs (AMD EPYC, Intel Xeon).", "levels of the glass in the DFT code, once with HSE06 and twice with dielectric-dependent PBE0, 6 runs (92 atoms): 350 to 508 s each on 16 vCPUs (AMD EPYC, Intel Xeon).", "melt and quench of the insulator on the channel with PET-MAD, 10 runs (292 atoms): 1,254 to 6,199 s each on 16 vCPUs (AMD EPYC).", "r²SCAN relaxation of the stack in the DFT code, 10 runs (382 atoms): 748 to 1,547 s each on 16 vCPUs (Intel Xeon)."]}